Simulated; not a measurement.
{"formula": "C14H16O", "space_group": "P-1", "property": "relaxed structure and formation energy", "method": {"name": "r²SCAN+rVV10", "program": "dft", "known_error": "On molecular and organic crystals with hydrogen in our tests, none with a Hubbard U, it put 14 formation energies 0.1 eV per atom below their measured enthalpies, and made volumes 5% too small, on average. Its competing phases and elements may have used any of our builds. Put on one zero, their energies agreed within 0.13 meV per atom in nine of ten, but about one magnetic run in fifty ended in another state."}, "notes": ["A learned potential took the relaxation's first steps, and DFT finished it. No distortion of lower symmetry was looked for, except any that an order of spins or orbitals brings, so the crystal may be unstable against one.", "The hull is built from a list of measured and predicted phases of these elements, in the same method. Most of those were relaxed by a learned potential and then loosely by DFT, which in a few left the potential's cell as it was.", "The formation energy leaves out zero-point energy, which matters with so much hydrogen.", "The cohesive energy is relative to free atoms, and not to free molecules.", "An organic compound can lie far above the hull and still keep, since its bonds change only over high barriers.", "The groups are judged by their atoms' distances, and leave out bonds to metals.", "A label such as C1 counts that element's sites, in the structure's order.", "The formation energy is relative to graphite, H₂ molecules and O₂ molecules.", "Our list of phases has no other structure of this formula, so none was compared.", "In a crystal of molecules, the gap in r²SCAN+rVV10 was typically 35 to 45% narrower than by G₀W₀ in our tests."], "structure": {"cell": {"a": 7.245, "b": 7.995, "c": 9.047, "alpha": 83.52, "beta": 80.81, "gamma": 80.62}, "sites": [["C", "2i", 0.1863, 0.0981, 0.1076], ["C", "2i", 0.1853, 0.8922, 0.3393], ["C", "2i", 0.2234, 0.1207, 0.9381], ["C", "2i", 0.2219, 0.9117, 0.1682], ["C", "2i", 0.2421, 0.3971, 0.1214], ["C", "2i", 0.2397, 0.295, 0.8673], ["C", "2i", 0.246, 0.3257, 0.7112], ["C", "2i", 0.2527, 0.4269, 0.9537], ["C", "2i", 0.2665, 0.184, 0.3471], ["C", "2i", 0.2656, 0.4855, 0.6399], ["C", "2i", 0.274, 0.587, 0.8799], ["C", "2i", 0.2802, 0.6166, 0.7251], ["C", "2i", 0.2977, 0.2109, 0.1757], ["C", "2i", 0.306, 0.9967, 0.4044], ["H", "2i", 0.0347, 0.146, 0.1377], ["H", "2i", 0.0351, 0.9353, 0.3768], ["H", "2i", 0.0961, 0.4391, 0.1725], ["H", "2i", 0.1193, 0.2355, 0.3883], ["H", "2i", 0.1328, 0.8393, 0.1218], ["H", "2i", 0.2141, 0.7577, 0.38], ["H", "2i", 0.2339, 0.2212, 0.6487], ["H", "2i", 0.2805, 0.9827, 0.5274], ["H", "2i", 0.2695, 0.5084, 0.5191], ["H", "2i", 0.2854, 0.6908, 0.9437], ["H", "2i", 0.2954, 0.743, 0.6717], ["H", "2i", 0.3302, 0.4772, 0.1604], ["H", "2i", 0.3568, 0.2581, 0.391], ["H", "2i", 0.3691, 0.8588, 0.1296], ["H", "2i", 0.4488, 0.1725, 0.137], ["H", "2i", 0.4557, 0.9488, 0.3706], ["O", "2i", 0.2397, 0.0009, 0.8612]], "relaxed_in": "r²SCAN+rVV10", "before_relaxation": {"source": "a measured one from the Crystallography Open Database", "space_group": "P-1", "cell": {"a": 7.533, "b": 8.067, "c": 9.317, "alpha": 82.06, "beta": 80.95, "gamma": 81.31}, "sites": [["C", "2i", 0.189, 0.0975, 0.1079], ["C", "2i", 0.1926, 0.8909, 0.3369], ["C", "2i", 0.2253, 0.1217, 0.9433], ["C", "2i", 0.2271, 0.9125, 0.1698], ["C", "2i", 0.2398, 0.3946, 0.1159], ["C", "2i", 0.2433, 0.2959, 0.8712], ["C", "2i", 0.2525, 0.3262, 0.7204], ["C", "2i", 0.2525, 0.4254, 0.9524], ["C", "2i", 0.2587, 0.1831, 0.3392], ["C", "2i", 0.2728, 0.4844, 0.6494], ["C", "2i", 0.2735, 0.5841, 0.8788], ["C", "2i", 0.2818, 0.6138, 0.7296], ["C", "2i", 0.2906, 0.2119, 0.1736], ["C", "2i", 0.3, 0.9991, 0.3984], ["H", "2i", 0.0592, 0.1331, 0.1355], ["H", "2i", 0.0644, 0.9213, 0.3694], ["H", "2i", 0.1167, 0.4318, 0.1584], ["H", "2i", 0.1331, 0.2232, 0.3732], ["H", "2i", 0.15, 0.8471, 0.1328], ["H", "2i", 0.2257, 0.7734, 0.3731], ["H", "2i", 0.2446, 0.2342, 0.6641], ["H", "2i", 0.2715, 0.9868, 0.5042], ["H", "2i", 0.2808, 0.5054, 0.5425], ["H", "2i", 0.2826, 0.6766, 0.9342], ["H", "2i", 0.2943, 0.7275, 0.6796], ["H", "2i", 0.319, 0.4625, 0.1475], ["H", "2i", 0.3343, 0.2487, 0.3777], ["H", "2i", 0.3523, 0.8697, 0.1373], ["H", "2i", 0.4205, 0.1817, 0.1421], ["H", "2i", 0.4284, 0.9616, 0.3736], ["O", "2i", 0.2385, 0.0045, 0.8717]]}}, "values": {"formation_energy_eV_per_atom": -0.142, "energy_above_hull_meV_per_atom": 106, "cohesive_energy_eV_per_atom": 4.92, "band_gap_eV": 3.19, "gap_is_direct": false, "least_direct_gap_eV": 3.27, "density_g_per_cm3": 1.31, "volume_Å3_per_atom": 8.2, "magnetic_order": "none", "covalent_groups_of_non_metals_per_formula_unit": {"C14H16O": 1}, "dimensions_of_bonding": 0, "is_polar": false, "nearest_neighbours_Å": {"C–H": 1.08, "C–O": 1.23, "C–C": 1.38}, "neighbours": {"C1 and C13": "1 H at 1.10 Å and 3 C at 1.51 to 1.54 Å", "C2, C4, C5, C9 and C14": "2 H at 1.09 to 1.10 Å (106 to 107° apart) and 2 C at 1.50 to 1.53 Å (C–C–C 111 to 113°)", "C3": "1 O at 1.23 Å and 2 C at 1.48 and 1.51 Å", "C6 and C8": "3 C at 1.40 to 1.50 Å", "C7, C10, C11 and C12": "1 H at 1.08 Å and 2 C at 1.38 to 1.40 Å (C–C–C 119 to 121°)", "H1, H2, H3, H4, H5, H6, H7, H8, H9, H10, H11, H12, H13, H14, H15 and H16": "1 C at 1.08 to 1.10 Å", "O": "1 C at 1.23 Å"}, "lowest_mixture_of_other_formulas": [{"formula": "CH4", "space_group": "I-43m", "share_of_atoms": 0.565, "formation_energy_eV_per_atom": -0.258, "structure_is_from": "the Materials Project"}, {"formula": "C", "share_of_atoms": 0.339}, {"formula": "H2O", "space_group": "R-3", "share_of_atoms": 0.097, "formation_energy_eV_per_atom": -1.067, "structure_is_from": "the Materials Project"}], "energy_above_that_mixture_meV_per_atom": 106}, "measured": ["Measured at an unlisted temperature: a = 7.533 Å, b = 8.067 Å, c = 9.317 Å, α = 82.06°, β = 80.95° and γ = 81.31° (Lalancette and Thompson, Acta Crystallographica E, 2005; COD 2206555). The relaxed volume is 7.4% smaller. In the measured cell, the relaxed fractional coordinates put every atom but H within 0.11 Å of its measured place, and every H within 0.26 Å. A measured place of H is often rough, above all where it was found with X-rays, which hardly see H and put it too near the atom that it is bonded to."], "notes_on_the_results": {"notes": ["Its volume ends 7% smaller than in the measured structure from which it began. The calculation leaves out thermal and zero-point expansion.", "The strongest bonds, judged by their lengths, form separate C₁₄H₁₆O groups, and the shortest contact between those is H–H at 2.16 Å. Between atoms other than H it is C–O at 3.26 Å.", "No moments survive from a start with parallel spins.", "The band gap is indirect, from the zone-boundary point k = (0, 0, 0.5) to a point near k = (0.33, 0.56, 0.42). The least direct gap lies at a point near k = (0.23, −0.41, 0.45). Here k is in the reciprocal axes of the conventional cell."]}, "run_times": {"relaxation_and_ground_state": ["The learned potential PET-MAD, first guess at the structure, which DFT may not use (62 atoms): 42 s on 4 vCPUs (AMD EPYC).", "r²SCAN+rVV10 single point (62 atoms, 3×3×3 k-mesh, spin-polarised): 12 s on 16 vCPUs (AMD EPYC).", "r²SCAN+rVV10 relaxation, 2 runs (62 atoms): 19 s (80 k-points, 2 steps) and 32 s (3×3×3 k-mesh, 12 steps) on 16 vCPUs (AMD EPYC).", "r²SCAN+rVV10 single point with band energies, 3 runs (62 atoms, 24 k-points): from 9 s (bands at 15 k-points) to 22 s (bands at 107 k-points) on 16 vCPUs (AMD EPYC), summing to 43 s.", "Together these used 31 vCPU-minutes."]}}